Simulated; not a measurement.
{"formula": "Ag2ScInS4", "space_group": "I-4", "property": "phonon spectrum", "method": {"name": "harmonic phonons by finite displacements in r²SCAN", "program": "The DFT code for the forces and phonopy 4.13 for the interpolation, with our own scripts for the force constants and sums", "known_error": "In our tests of r²SCAN on insulators without moments, the highest optical frequency at Γ, without any longitudinal shift, was typically 1.3% from the measured one (91 crystals) and the entropy at 298 K 1.2% (62), with nine in ten within about 6 and 4%, but one soft polar mode was 30% too low."}, "notes": ["The force constants are from frozen waves at 4 distinct wavevectors, on a superlattice that is at least 11 Å across.", "The LO–TO splitting is from Born charges and ε∞ found by perturbation theory with r²SCAN.", "The optical frequencies at Γ are without the shift of the longitudinal modes.", "The sums over the modes are given whether or not the crystal survives to each temperature, and leave out anharmonicity and thermal expansion.", "An instability between the calculated wavevectors could be missed, as could a weak one to a uniform strain.", "The Debye temperature is that of a Debye spectrum with the same mean frequency, and can lie far from the usual one, which rests on the sound waves.", "The dispersion's lines are in the reciprocal axes of the conventional cell, and run from Γ up to the wave that doubles the primitive cell. A point with * is interpolated, which is least sure for the lowest branches, and can make a real mode imaginary. At ζ = 0 the longitudinal modes have their shift for that direction.", "Wavevectors q are in the reciprocal axes of the conventional cell.", "The remaining notes are on the crystal's structure and ground state.", "r²SCAN puts Cu's and Ag's filled d levels too high, so such a compound's gap is typically 0.6 to 1.1 eV too narrow, and can close."], "values": {"has_imaginary_modes": false, "highest_frequency_cm-1": 392, "optical_frequencies_at_gamma_cm-1": [32, 32, 48, 63, 78, 78, 133, 133, 159, 202, 206, 206, 230, 272, 287, 287, 301, 334, 345, 345, 349], "highest_longitudinal_frequency_at_gamma_cm-1": 392, "frequencies_at_zone_boundary_cm-1": {"q = (1/2, 1/2, 0)": [25, 31, 36, 37, 41, 48, 64, 76, 106, 123, 141, 148, 198, 205, 216, 216, 267, 283, 295, 304, 336, 347, 356, 365], "q = (0, 0, 1)": [29, 29, 41, 41, 42, 52, 68, 68, 100, 138, 138, 139, 204, 204, 215, 216, 285, 286, 286, 287, 343, 349, 349, 388], "q = (1/2, 0, 1/2)": [29, 31, 39, 44, 54, 60, 70, 76, 97, 132, 138, 149, 193, 211, 217, 219, 266, 284, 296, 303, 335, 345, 356, 374]}, "dispersion_cm-1": {"(ζ, 0, 0)": {"ζ = 0": [0, 0, 0, 32, 32, 48, 63, 77, 78, 133, 136, 159, 202, 206, 212, 230, 272, 287, 298, 301, 334, 345, 349, 379], "ζ = 1/4*": [22, 24, 32, 38, 50, 52, 64, 76, 78, 133, 136, 157, 196, 210, 213, 227, 268, 288, 299, 300, 334, 347, 351, 376], "ζ = 1/2*": [29, 34, 37, 43, 56, 61, 65, 78, 95, 130, 138, 152, 193, 212, 217, 219, 265, 287, 294, 303, 335, 347, 358, 371], "ζ = 3/4*": [30, 35, 41, 42, 50, 55, 64, 75, 103, 132, 139, 145, 198, 209, 215, 218, 272, 286, 288, 298, 338, 349, 355, 379], "ζ = 1": [29, 29, 41, 41, 42, 52, 68, 68, 100, 138, 138, 139, 204, 204, 215, 216, 285, 286, 286, 287, 343, 349, 349, 388]}, "(ζ, ζ, 0)": {"ζ = 0": [0, 0, 0, 32, 32, 48, 63, 77, 78, 133, 136, 159, 202, 206, 212, 230, 272, 287, 298, 301, 334, 345, 349, 379], "ζ = 1/8*": [15, 21, 31, 34, 39, 50, 63, 76, 79, 132, 136, 158, 198, 206, 215, 228, 269, 288, 299, 300, 334, 346, 348, 378], "ζ = 1/4*": [25, 31, 33, 38, 52, 62, 66, 74, 83, 129, 137, 155, 195, 207, 217, 224, 265, 288, 298, 301, 334, 347, 350, 374], "ζ = 3/8*": [26, 32, 35, 38, 47, 54, 66, 76, 98, 125, 139, 151, 196, 207, 217, 218, 265, 285, 296, 304, 335, 347, 354, 369], "ζ = 1/2": [25, 31, 36, 37, 41, 48, 64, 76, 106, 123, 141, 148, 198, 205, 216, 216, 267, 283, 295, 304, 336, 347, 356, 365]}, "(0, 0, ζ)": {"ζ = 0": [0, 0, 0, 32, 32, 49, 63, 77, 77, 133, 133, 164, 206, 206, 216, 230, 272, 287, 287, 302, 334, 345, 345, 392], "ζ = 1/4*": [10, 10, 30, 32, 32, 49, 64, 77, 77, 134, 134, 161, 206, 206, 215, 229, 273, 287, 287, 300, 336, 345, 345, 392], "ζ = 1/2*": [21, 21, 34, 34, 42, 53, 72, 74, 74, 136, 136, 154, 205, 205, 213, 225, 277, 287, 287, 296, 339, 347, 347, 390], "ζ = 3/4*": [27, 27, 38, 38, 42, 53, 70, 70, 91, 138, 138, 145, 204, 204, 213, 220, 281, 286, 286, 291, 342, 348, 348, 388], "ζ = 1": [29, 29, 41, 41, 42, 52, 68, 68, 100, 138, 138, 139, 204, 204, 215, 216, 285, 286, 286, 287, 343, 349, 349, 388]}}, "density_of_states": {"bin_width_cm-1": 20, "percent_of_modes": [0, 13, 11, 9, 2, 2, 7, 6, 0, 4, 11, 2, 0, 4, 9, 3, 4, 8, 4, 1]}, "mean_frequency_cm-1": 179, "mean_frequency_by_element_cm-1": {"Ag": 64, "Sc": 226, "In": 121, "S": 239}, "debye_temperature_of_the_mean_frequency_K": 343, "widest_gap_cm-1": 34, "branch_groups": [{"branches": 9, "range_cm-1": [0, 107], "kinetic_energy_percent": {"Ag": 57, "In": 22, "S": 15}}, {"branches": 3, "range_cm-1": [121, 164], "kinetic_energy_percent": {"S": 36, "Sc": 32, "Ag": 17, "In": 15}}, {"branches": 4, "range_cm-1": [193, 230], "kinetic_energy_percent": {"S": 89}}, {"branches": 4, "range_cm-1": [264, 304], "kinetic_energy_percent": {"S": 84, "In": 12}}, {"branches": 3, "range_cm-1": [334, 359], "kinetic_energy_percent": {"S": 68, "Sc": 29}}, {"branches": 1, "range_cm-1": [365, 392], "kinetic_energy_percent": {"S": 61, "Sc": 39}}], "zero_point_energy_meV_per_atom": 33.3, "vibrational_free_energy_meV_per_atom": {"50 K": 32, "100 K": 26, "200 K": 2, "298 K": -31, "600 K": -177, "1000 K": -428}, "vibrational_entropy_J_per_K_mol_atoms": {"50 K": 7.6, "100 K": 15.8, "200 K": 28.4, "298 K": 37.2, "600 K": 53.9, "1000 K": 66.5}, "isochoric_heat_capacity_J_per_K_mol_atoms": {"50 K": 9.0, "100 K": 15.0, "200 K": 21.0, "298 K": 22.9, "600 K": 24.4, "1000 K": 24.7}, "isochoric_specific_heat_at_298_K_J_per_g_K": 0.364, "mean_on_site_force_constant_N_per_m": {"Ag": 42, "Sc": 175, "In": 156, "S": 124}, "rms_displacement_along_one_axis_at_298_K_Å": {"Ag": 0.2, "Sc": 0.127, "In": 0.135, "S": 0.142}, "rms_displacement_along_one_axis_at_0_K_Å": {"Ag": 0.059, "Sc": 0.052, "In": 0.045, "S": 0.057}, "rms_displacement_by_axis_at_298_K_Å": {"Ag": {"c": 0.203, "perpendicular to c": 0.198}, "Sc": {"c": 0.12, "perpendicular to c": 0.13}, "In": {"c": 0.132, "perpendicular to c": 0.136}, "S": {"c": 0.146, "perpendicular to c": 0.14}}}, "structure": {"cell": {"a": 5.837, "c": 11.459}, "sites": [["Ag", "2a", 0, 0, 0], ["Ag", "2c", 0, 0.5, 0.25], ["Sc", "2b", 0, 0, 0.5], ["In", "2d", 0, 0.5, 0.75], ["S", "8g", 0.2352, 0.2489, 0.6241]], "relaxed_in": "r²SCAN", "starting_structure": "a calculated one from the Alexandria database"}, "ground_state": {"method": "r²SCAN", "program": "dft", "energy_above_hull_meV_per_atom": 75, "magnetic_order": "none"}, "notes_on_the_results": {"notes": ["The zone's boundary is listed only where a wave doubles the cell. The softest mode there has 82% of its kinetic energy on Ag and 14% on S. Ag moves furthest."]}, "run_times": {"this_property": ["r²SCAN single point, 15 runs (8 atoms, 128 k-points): 19 to 36 s each on 4 vCPUs, summing to 6.7 min.", "r²SCAN single point, 44 runs (16 atoms, 64 k-points): 8 to 27 s each on 16 vCPUs, summing to 10 min.", "r²SCAN DFPT permittivity and Born charges with their ground state (8 atoms, 75 k-points, further k-points of its own for the field's response): 14 s on 16 vCPUs (Intel Xeon).", "phonopy, phonon spectrum and thermal properties from given force constants (8 atoms): 3 s on 4 vCPUs (Intel Xeon).", "phonopy, phonon density of states from given force constants (8 atoms): 3 s on 4 vCPUs (Intel Xeon).", "phonopy, phonon dispersion from given force constants (8 atoms): 2 s on 4 vCPUs (Intel Xeon).", "Together these used 3.2 vCPU-hours."]}}